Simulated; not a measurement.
{"formula": "GdInTeSe", "space_group": "R3m", "property": "refractive index and optical absorption", "method": {"name": "r²SCAN+rVV10 by independent particles, moved to HSE06's gap, without excitons, local fields, phonons or spin–orbit coupling", "program": "dft", "known_error": "We have no test on magnets, and in our tests on 54 other crystals with direct gaps over 1.2 eV, it missed the refractive index measured below the gap by 3% on average."}, "notes": ["In a magnet one shift for all transitions is crude, and those within an ion's own shell, which colour many such crystals, are missing. If p, d or f levels of Te form a band edge, spin–orbit coupling mixes them, which can brighten a weak or forbidden transition, though not one that parity forbids, and can shrink the spread between polarisations. r²SCAN+rVV10 misplaces the f levels of Gd, so the transitions from or to them are unreliable.", "The remaining notes are on the crystal's structure and ground state.", "Without spin–orbit coupling, a narrow gap in r²SCAN+rVV10 of a compound of Sb, Te, Hg or Tl can be too wide as well as too narrow.", "r²SCAN+rVV10 can choose the wrong magnetic order, or give one to a crystal that really has none."], "caution": "Some of these results are doubtful; see the notes after them.", "structure": {"cell": {"a": 4.28, "c": 23.562}, "sites": [["Gd", "3a", 0, 0, 0], ["In", "3a", 0, 0, 0.4934], ["Te", "3a", 0, 0, 0.2526], ["Se", "3a", 0, 0, 0.73]], "relaxed_in": "r²SCAN+rVV10", "starting_structure": "a calculated one from the Open Quantum Materials Database"}, "values": {"refractive_index_at_long_wavelengths": 3.13, "electronic_permittivity": 9.82, "refractive_index_at_589_nm": 3.81, "refractive_index_at_589_nm_by_polarisation": {"across c": 3.71, "along c": 4.0}, "birefringence_at_long_wavelengths": 0.159, "birefringence_at_589_nm": 0.325, "abbe_number": null, "onset_of_direct_absorption_at_1_per_μm_eV": 1.66, "onset_above_band_gap_eV": 0.92, "onset_of_direct_absorption_at_10_per_μm_eV": 2.34, "direct_absorption_at_589_nm_per_μm": 6.4, "efficiency_of_an_ideal_solar_cell_0.5_μm_thick_by_direct_absorption_percent": 11.7}, "ground_state": {"method": "r²SCAN+rVV10", "program": "dft", "energy_above_hull_meV_per_atom": 71, "magnetic_order": "antiferromagnetic"}, "notes_on_the_results": {"notes": ["Every transition is moved up by 0.16 eV, which makes the least direct gap 0.74 eV, as in HSE06. That is also its band gap.", "The transition across r²SCAN+rVV10's least direct gap is forbidden or nearly so: its Kane energy 2|p|²/m is under 0.01 eV. The first transition at that point whose mean Kane energy is 1 eV or more lies 1.77 eV higher.", "Direct absorption that is under 1 per μm, but can still matter in a thick piece, begins at the least direct gap of 0.74 eV.", "Some polarisation reaches 1 per μm at 1.49 eV, and at 1.72 eV all of them do, a spread of 0.23 eV. By axis, it is first reached at 1.71 eV across c and 1.49 eV along c.", "Up to 8 eV, the mean ε₂, smoothed by 0.1 eV, has peaks of 17 at 3.4 eV and 17 at 4.3 eV.", "Light of 589 nm lies above the direct gap, so the index there is the real part of a complex one, which we haven't tested and which can change fast with the wavelength. The mean index rises by 0.3815 from 656 to 486 nm, for an Abbe number of 7.4, which doesn't count, since the crystal absorbs at or near those wavelengths.", "Sunlight (AM1.5G) offers 58.5 mA/cm² above the band gap of 0.74 eV, of which a film 500 nm thick on a mirror, with no reflection at its front, absorbs 28.7. With only the radiative loss of a perfect absorber with that gap, a film's efficiency would be 11.7%.", "The order of its spins splits polarisations that the given structure makes alike, so the spread of the onsets is unsure, and the birefringence may owe something to that order.", "The onsets share the error of HSE06's gap. In our tests on 27 semiconductors to which it gave under 1 eV, HSE06 missed the measured gap by 0.2 eV on average."]}, "run_times": {"this_property": ["HSE06 single point with band energies, 2 runs (8 atoms, 36 k-points, bands at 3 k-points, spin-polarised): 75 s each on 16 vCPUs (Intel Xeon).", "PBEsol+U single point, 2 runs (8 atoms, 12 k-points, spin-polarised): 8 s each on 4 vCPUs (Intel Xeon).", "PBEsol+U search for the lowest filling of the orbitals (8 atoms, 12 k-points, spin-polarised, light settings): 7 s on 4 vCPUs (Intel Xeon).", "r²SCAN+rVV10 single point with independent-particle optics (8 atoms, 196 k-points, 131 bands, k·p interpolation between the k-points, spin-polarised): 2.0 min on 16 vCPUs (Intel Xeon).", "r²SCAN+rVV10 single point with independent-particle optics (8 atoms, 196 k-points, 1 k-point for the optics, 38 empty bands, spin-polarised): 96 s on 16 vCPUs (Intel Xeon).", "Together these used 99 vCPU-minutes."]}}